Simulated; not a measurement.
{"formula": "Cu2BeSnSe4", "space_group": "I-4", "property": "point defect", "of": {"defect": "Cu on Sn's site"}, "method": {"name": "HSE06 supercell at one k-point, with the atoms held where r²SCAN left them after a search in PBEsol, and corrected for its size", "program": "VASP 6.6.1, with our DFT code for the band gap and the permittivities, and pydefect 0.10.1 for the correction"}, "notes": ["Charges from +1 to −3 were calculated, in a supercell of 48 atoms whose images lie 10.4 Å apart. There, at one mean-value k-point, away from Γ, VASP relaxed 16 defect structures with PBEsol, and then, with r²SCAN, the best at each charge that the defect held. A relaxation stops, often at its first step in the second functional, once it is predicted to gain under 4 meV more in the first or 8 meV in the second, and that gain is counted. One that runs out of steps may have up to 50 meV left. The size correction (after Kumagai and Oba) uses a static permittivity of 11.9 to 12.5 by axis, from our DFT code's perturbation theory with r²SCAN. That functional gives this crystal a direct gap of only 0.48 eV, so the permittivity is a rough one, from a coarse k-mesh that avoids the points of high symmetry.", "Where Cu has a partly filled d or f shell, its levels are less sure, since its structures and spins come from semilocal functionals, and a hybrid too can misplace such a shell.", "Each charge's spin was chosen at a k-point that splits degenerate levels, and in PBEsol unless another came close there, so a higher one may be the true one. Only the nearest neighbours are listed, so longer bonds may be left out.", "The remaining notes are on the crystal's structure and ground state.", "r²SCAN puts Cu's and Ag's filled d levels too high, so such a compound's gap is typically 0.6 to 1.1 eV too narrow, and can close."], "caution": "Some of these results are doubtful; see the notes after them.", "structure": {"cell": {"a": 5.593, "c": 11.016}, "sites": [["Cu", "2a", 0, 0, 0], ["Cu", "2c", 0, 0.5, 0.25], ["Be", "2b", 0, 0, 0.5], ["Sn", "2d", 0, 0.5, 0.75], ["Se", "8g", 0.224, 0.2507, 0.3871]], "relaxed_in": "r²SCAN", "starting_structure": "a calculated one, made by putting other elements into a structure from the Materials Project or the Crystallography Open Database and relaxing it with the learned potential PET-OMat"}, "values": {"host_band_gap_eV": 1.2, "stable_charges": [0, -1, -2], "further_charges_may_be_stable": true, "transition_levels": [{"charges": "0/-1", "above_valence_band_eV": 0.32, "below_conduction_band_eV": 0.88}, {"charges": "-1/-2", "above_valence_band_eV": 0.81, "below_conduction_band_eV": 0.39}]}, "ground_state": {"method": "r²SCAN", "program": "our DFT code", "energy_above_hull_meV_per_atom": 18, "magnetic_order": "none"}, "notes_on_the_results": {"notes": ["VASP then ran HSE06 on four of the defect's structures and on the perfect cell, with the atoms held. Those are the states that were stable in r²SCAN or might become so, with any other spin that lay lowest in PBEsol but that neither of the two could hold, and the hybrid hasn't tested any other charge. The valence-band top is the perfect cell's highest level, moved by r²SCAN's step from its k-point to the true top, and the gap of 1.2 eV is HSE06's by our DFT code. These values leave out spin–orbit coupling, which narrows the ground state's gap by 0.03 eV.", "As the Fermi level rises through the gap, the defect's charge goes from 0 to −1, then −2. (0/−1) lies 0.32 eV above the valence-band top and 0.88 eV below the conduction-band bottom. (−1/−2) lies 0.81 eV above the valence-band top and 0.39 eV below the conduction-band bottom. No positive state was found to be stable in the gap.", "Counting from the valence-band top, the study from r²SCAN's energies, in the same gap, has (0/−1) at 0.70 eV; (−1/−2) at 1.16 eV. Not all of that study's levels are settled.", "At a charge of −2, with one unpaired electron and 47% of the atoms' spin on one Cu and one Se, it has 4 Se at 2.42 Å, where Sn had 4 Se at 2.57 Å. At a charge of −1, with two unpaired electrons and 45% of the atoms' spin on one Cu and three Se, it has 4 Se at 2.42 Å, where Sn had 4 Se at 2.57 Å. At a charge of 0, with three unpaired electrons and 45% of the atoms' spin on one Cu and four Se, it has 4 Se at 2.42 Å, where Sn had 4 Se at 2.57 Å.", "The closed shell at a charge of −3 didn't come out stable, but may be, since in r²SCAN the size correction and the valence-band top's move to HSE06's come to over two thirds of its level's height."], "on_the_method": {"known_error": "This sort of defect wasn't checked systematically, but donors' levels deeper than 0.1 eV were 0.3 eV from measured ones on average, and anion vacancies' 0.5 eV."}}, "run_times": {"this_property": ["Our DFT code, r²SCAN single point (8 atoms, 4×4×4 k-mesh): 7 s on 4 vCPUs (AMD EPYC).", "Our DFT code, HSE06 single point with band energies (8 atoms, 5×5×5 k-mesh, bands at 1 k-point): 70 s on 16 vCPUs (AMD EPYC).", "Our DFT code, r²SCAN single point with band energies (8 atoms, 128 k-points, bands at 4 k-points): 10 s on 4 vCPUs (AMD EPYC).", "Our DFT code, r²SCAN DFPT permittivity and Born charges with their ground state (8 atoms, 4×4×4 k-mesh): 12 min on 4 vCPUs (AMD EPYC).", "Our DFT code, r²SCAN DFPT Γ-point phonons with their ground state (8 atoms, 4×4×4 k-mesh): 11 min on 16 vCPUs (AMD EPYC).", "pydefect, finite-size charge corrections, 21 runs: 2 to 3 s each on 4 vCPUs (AMD EPYC), summing to 48 s.", "Its runs, timed or not, include those on the perfect crystal, and the semilocal search for the defect's structures."]}}